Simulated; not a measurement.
{"formula": "Ti6GaSn2", "space_group": "P-62m", "property": "altermagnetism and spin splitting", "method": {"name": "r²SCAN", "program": "dft", "known_error": "Its classing of a given order agreed with a second analysis for all 137 antiferromagnets in our tests, so it is as sure as the calculated order and structure."}, "notes": ["The values leave out spin–orbit coupling."], "caution": "The crystal's structure or ground state is in some doubt; see the notes after the results.", "structure": {"cell": {"a": 7.272, "c": 3.578}, "sites": [["Ti", "3f", 0.3896, 0, 0], ["Ti", "3g", 0.7528, 0, 0.5], ["Ga", "1a", 0, 0, 0], ["Sn", "2d", "1/3", "2/3", 0.5]], "relaxed_in": "r²SCAN", "starting_structure": "a calculated one from the Alexandria database"}, "values": {"is_altermagnet": false, "largest_spin_moment_within_a_sphere_μB": 0.58}, "ground_state": {"method": "r²SCAN", "program": "dft", "energy_above_hull_meV_per_atom": 52, "magnetic_order": "antiferromagnetic"}, "notes_on_the_results": {"notes": ["In the calculated order, spins are opposed in all of the Ti1–Ti1 pairs at 3.58 Å and in all at 3.89 Å. An element's sites are numbered as they come in the structure. The real crystal's pattern can be another.", "It isn't an altermagnet, since a translation takes one spin's atoms to the other's, which makes the two spins' bands the same at every k-point. None of the orders that were searched is one.", "The remaining notes are on the crystal's structure and ground state.", "Only some starts reach its moments, and DFT often gives such a metal moments that the real one lacks, so this one's may not be real.", "In its magnetic order, a distortion strains the crystal by up to 0.3% and shifts atoms by up to 0.01 Å, which is averaged out in the structure that is given."]}}